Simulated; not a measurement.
{"formula": "CsTe3Se", "space_group": "P-1", "property": "relaxed structure and formation energy", "method": {"name": "r²SCAN+rVV10", "program": "dft"}, "notes": ["The values with spin–orbit coupling rest on a further run, with no atom moved. All the others leave it out.", "The hull is built from a list of measured and predicted phases of these elements, in the same method. Most of those were relaxed by a learned potential and then loosely by DFT, which in a few left the potential's cell as it was.", "A label such as Te1 counts that element's sites, in the structure's order.", "The formation energy is relative to bcc Cs, trigonal Te and trigonal Se.", "Our list of phases has no other structure of this formula, so none was compared.", "Without spin–orbit coupling, a narrow gap in r²SCAN+rVV10 of a compound of Sb, Te, Hg or Tl can be too wide as well as too narrow."], "caution": "Some of these results are doubtful; see the notes after them.", "structure": {"cell": {"a": 6.731, "b": 7.819, "c": 8.114, "alpha": 87.56, "beta": 74.74, "gamma": 71.65}, "sites": [["Cs", "2i", 0.1853, 0.2475, 0.2902], ["Te", "2i", 0.2275, 0.0945, 0.7911], ["Te", "2i", 0.2879, 0.5958, 0.97], ["Te", "2i", 0.3945, 0.3703, 0.6617], ["Se", "2i", 0.143, 0.7971, 0.2884]], "relaxed_in": "r²SCAN+rVV10", "before_relaxation": {"source": "a calculated one from the Alexandria database", "space_group": "P-1", "cell": {"a": 6.842, "b": 8.051, "c": 8.429, "alpha": 85.29, "beta": 72.2, "gamma": 79.82}, "sites": [["Cs", "2i", 0.1556, 0.2469, 0.3097], ["Te", "2i", 0.1456, 0.1142, 0.826], ["Te", "2i", 0.3065, 0.5874, 0.967], ["Te", "2i", 0.3762, 0.3759, 0.6817], ["Se", "2i", 0.1978, 0.7837, 0.26]]}}, "values": {"formation_energy_eV_per_atom": -0.475, "energy_above_hull_meV_per_atom": 46, "cohesive_energy_eV_per_atom": 2.67, "band_gap_eV": 0.81, "gap_is_direct": true, "least_direct_gap_eV": 0.81, "density_g_per_cm3": 5.06, "volume_Å3_per_atom": 39.07, "magnetic_order": "none", "formation_energy_with_spin_orbit_eV_per_atom": -0.474, "band_gap_with_spin_orbit_eV": 0.77, "least_direct_gap_with_spin_orbit_eV": 0.77, "dimensions_of_bonding": 3, "is_polar": false, "nearest_neighbours_Å": {"Te–Se": 2.61, "Te–Te": 2.78, "Cs–Se": 3.62}, "neighbours": {"Cs": "3 Se (2 at 3.62 and 1 at 4.22 Å) and 8 Te at 3.78 to 4.24 Å [1 more Te at 4.59 Å]", "Te1": "1 Se at 2.61 Å, 1 Te at 2.78 Å (Se–Te–Te 100°) and 3 Cs (1 at 3.92, 1 at 4.18 and 1 at 4.24 Å)", "Te2": "1 Se at 2.86 Å, 2 Te at 2.92 and 2.93 Å and 3 Cs (1 at 3.78, 1 at 4.12 and 1 at 4.14 Å)", "Te3": "2 Te at 2.78 and 2.92 Å, 1 Se at 3.10 Å and 2 Cs at 3.91 and 4.03 Å", "Se": "3 Te (1 at 2.61, 1 at 2.86 and 1 at 3.10 Å) and 3 Cs (2 at 3.62 and 1 at 4.22 Å)"}, "lowest_mixture_of_other_formulas": [{"formula": "Cs2TeSe2", "space_group": "Cmc2_1", "share_of_atoms": 0.5, "formation_energy_eV_per_atom": -1.042, "structure_is_by_analogy": true}, {"formula": "Te", "share_of_atoms": 0.5}], "energy_above_that_mixture_meV_per_atom": 46}, "notes_on_the_results": {"notes": ["DFT reaches this structure both by itself and after a learned potential has taken the relaxation's first steps. No distortion of lower symmetry was looked for, except any that an order of spins or orbitals brings, so the crystal may be unstable against one.", "The crystal's relaxation moved far from the starting structure.", "No moments survive from a start with parallel spins.", "The band gap is direct, at the zone-boundary point k = (0.5, 0, 0.5). The valence bands are as high at a point near k = (0.4, 0, 0.42), to within 0.01 eV. Here k is in the reciprocal axes of the conventional cell."], "on_the_method": {"known_error": "On compounds with a large volume per atom in our tests, it missed measured formation enthalpies by 0.06 eV per atom and volumes by 1.7% on average. Its competing phases and elements may have used any of our builds. Put on one zero, their energies agreed within 0.13 meV per atom in nine of ten, but about one magnetic run in fifty ended in another state."}}, "run_times": {"relaxation_and_ground_state": ["The learned potential PET-MAD, first guess at the structure, which DFT may not use (10 atoms): 14 s on 4 vCPUs (AMD EPYC).", "r²SCAN+rVV10 single point, 3 runs (10 atoms): from 14 s to 24 s (both of those: 24 k-points, spin-polarised) on 4 vCPUs, summing to 56 s.", "r²SCAN+rVV10 relaxation, 3 runs (10 atoms): from 4 s (120 k-points, 2 steps) to 7 s (60 k-points, 14 steps) on one H100 GPU, summing to 16 s.", "r²SCAN+rVV10 relaxation (10 atoms, 36 k-points, 2 steps): 14 s on 4 vCPUs (Intel Xeon 6975P-C).", "r²SCAN+rVV10 single point with band energies, 2 runs (10 atoms, 75 k-points): 7 s (bands at 30 k-points) and 22 s (bands at 211 k-points) on 16 vCPUs.", "r²SCAN+rVV10 single point with band energies, 2 runs (10 atoms, 75 k-points): 45 s (bands at 38 k-points) and 52 s (bands at 15 k-points) on 4 vCPUs (Intel Xeon).", "r²SCAN+rVV10+SOC single point with band energies (10 atoms, 36 k-points, bands at 15 k-points): 1.8 min on 4 vCPUs (Intel Xeon Platinum 8175M).", "Together these used 27 vCPU-minutes and 16 s of an H100."]}}